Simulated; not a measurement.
{"formula": "Na2ScF5", "space_group": "Cmcm", "property": "band gap", "method": {"name": "HSE06, without phonons or spin–orbit coupling, but for the values that name the coupling", "program": "dft"}, "structure": {"cell": {"a": 4.063, "b": 11.255, "c": 10.888}, "sites": [["Na", "8f", 0, 0.14, 0.0602], ["Sc", "4c", 0, 0.8297, 0.25], ["F", "4c", 0, 0.2989, 0.25], ["F", "8f", 0, 0.0457, 0.6234], ["F", "8f", 0, 0.2853, 0.6051]], "relaxed_in": "r²SCAN", "starting_structure": "a calculated one from the Alexandria database"}, "values": {"band_gap_eV": 8.78, "gap_type": "direct", "valence_top_at": "Γ", "conduction_bottom_at": "Γ", "least_direct_gap_eV": 8.78, "band_gap_with_spin_orbit_eV": 8.78}, "ground_state": {"method": "r²SCAN", "program": "dft", "energy_above_hull_meV_per_atom": 29, "band_gap_eV": 7.36, "magnetic_order": "none"}, "notes_on_the_results": {"notes": ["Spin–orbit coupling doesn't change the gap in r²SCAN on this structure, and so is taken not to change HSE06's."], "on_the_method": {"known_error": "In our tests on 19 halides to which it gave over 6 eV, HSE06 was 2 eV narrower than the measured gap on average."}}, "run_times": {"this_property": ["HSE06 single point with band energies (16 atoms, 24 k-points, bands at 3 k-points): 15 s on 16 vCPUs (Intel Xeon).", "r²SCAN+SOC single point with band energies (16 atoms, 48 k-points, with a search for the band edges over many further k-points): 15 s on 16 vCPUs (Intel Xeon).", "Together these used 8.0 vCPU-minutes.", "Of these, the runs added for a study of the band edges with spin–orbit coupling (methods run: r²SCAN+SOC) used 4.0 vCPU-minutes.", "A calculation may also rest on runs that weren't added for it."]}}